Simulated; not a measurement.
{"formula": "Ba3FeNb2O9", "space_group": "C2/m", "property": "refractive index and optical absorption", "method": {"name": "r²SCAN+U by independent particles, moved to HSE06's gap, without excitons, local fields, phonons or spin–orbit coupling", "program": "dft", "known_error": "We have no test on magnets, and in our tests on 54 other crystals with direct gaps over 1.2 eV, it missed the refractive index measured below the gap by 3% on average."}, "notes": ["Those differ slightly, which adds to the error of any difference between the runs, and can by itself fail a check.", "In a magnet one shift for all transitions is crude, and those within an ion's own shell, which colour many such crystals, are missing.", "The onsets share the error of HSE06's gap. In our tests on 44 magnetic insulators of 3d metals, HSE06 missed the measured gap, mostly an edge of absorption, by 0.7 eV on average, and was usually too wide.", "The remaining notes are on the crystal's structure and ground state.", "In our tests on oxides, the gap in r²SCAN with a U missed measured ones by 0.5 eV on average, and was about as often too wide as too narrow.", "r²SCAN+U can choose the wrong magnetic order, or give one to a crystal that really has none.", "With a U, an order of the d orbitals can distort a crystal far more than it really does."], "caution": "Some of these results are doubtful; see the notes after them.", "values": {"refractive_index_at_long_wavelengths": 2.23, "electronic_permittivity": 4.95, "refractive_index_at_589_nm": 2.37, "refractive_index_at_589_nm_by_polarisation": {"at 38° from c": 2.32, "at 18° from b": 2.36, "at 41° from a": 2.41}, "birefringence_at_long_wavelengths": 0.038, "birefringence_at_589_nm": 0.087, "abbe_number": null, "onset_of_direct_absorption_at_1_per_μm_eV": 2.31, "onset_above_band_gap_eV": 0.42, "onset_of_direct_absorption_at_10_per_μm_eV": 4.46, "direct_absorption_at_589_nm_per_μm": 0.0066, "efficiency_of_an_ideal_solar_cell_0.5_μm_thick_by_direct_absorption_percent": 12.7}, "structure": {"cell": {"a": 10.094, "b": 5.762, "c": 7.151, "beta": 90.28}, "sites": [["Ba", "2a", 0, 0, 0], ["Ba", "4i", 0.3346, 0, 0.6649], ["Fe", "2c", 0, 0, 0.5], ["Nb", "4i", 0.3333, 0, 0.176], ["O", "2b", 0, 0.5, 0], ["O", "4e", 0.25, 0.25, 0], ["O", "4i", 0.1746, 0, 0.3222], ["O", "8j", 0.0858, 0.2569, 0.6774]], "relaxed_in": "r²SCAN+U (U = 2.5 eV on Fe)", "starting_structure": "a calculated one, made by putting other elements into a structure from the Materials Project or the Crystallography Open Database and relaxing it with the learned potential PET-OMat"}, "ground_state": {"method": "r²SCAN+U", "program": "dft", "energy_above_hull_meV_per_atom": 0, "magnetic_order": "antiferromagnetic"}, "notes_on_the_results": {"notes": ["Every transition is moved up by 0.43 eV, which makes the least direct gap 2.09 eV, as in HSE06. The band gap in HSE06 is 1.89 eV, and without phonons nothing is absorbed between the two.", "The transition across r²SCAN+U's least direct gap is forbidden or nearly so: its Kane energy 2|p|²/m is under 0.01 eV. The first transition at that point whose mean Kane energy is 1 eV or more lies 2.43 eV higher.", "Some polarisation reaches 1 per μm at 2.29 eV, and at 2.42 eV all of them do, a spread of 0.13 eV. The first polarisation lies at 40° from b and the last at 44° from b, 78° apart.", "Up to 9 eV, the mean ε₂, smoothed, has peaks of 1.2 at 2.7 eV and 6.6 at 6.0 eV.", "Light of 589 nm lies above the direct gap, so the index there is the real part of a complex one, which we haven't tested and which can change fast with the wavelength. The mean index rises by 0.1152 from 656 to 486 nm, for an Abbe number of 11.9, which doesn't count, since the crystal absorbs at or near those wavelengths.", "Sunlight (AM1.5G) offers 17.2 mA/cm² above the band gap of 1.89 eV, of which a film 500 nm thick on a mirror, with no reflection at its front, absorbs 8.8 by direct transitions. With only the radiative loss of a perfect absorber with that gap, a film's efficiency would be 12.7%.", "The remaining notes are on the crystal's structure and ground state.", "The crystal's structure is within 0.1 Å of space group P-3m1.", "The crystal's relaxation began in space group P-3m1 with 15 atoms in the primitive cell, and didn't keep that symmetry.", "The lowest calculated mixture of competing phases rests on the fitted energy of Fe, with which that metal's compounds are usually off by 0.1 eV for each of its atoms, and seldom by over 0.3. Alloys and other metal-rich compounds of Fe are left out in r²SCAN+U, and one of them might lower the mixture."]}, "run_times": {"this_property": ["HSE06 single point with band energies (30 atoms, 18 k-points, bands at 7 k-points, spin-polarised): 1.7 min on 16 vCPUs (AMD EPYC).", "PBEsol+U single point, 2 runs (30 atoms, 8 k-points, spin-polarised): 14 to 19 s each on 4 vCPUs (AMD EPYC).", "PBEsol+U search for the lowest filling of the orbitals (30 atoms, 8 k-points, spin-polarised, light settings): 64 s on 4 vCPUs (AMD EPYC).", "HSE06 single point with band energies (30 atoms, 18 k-points, bands at 7 k-points, spin-polarised): 12 min on 16 vCPUs (AMD EPYC).", "r²SCAN+U single point with independent-particle optics, 2 runs (30 atoms, 120 k-points, spin-polarised): 3.1 min (1 k-point for the optics, 103 empty bands) and 93 min (150 empty bands) on 16 vCPUs (AMD EPYC).", "Together these used 29 vCPU-hours."]}}